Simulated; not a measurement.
{"formula": "CrICl2", "space_group": "C2/m", "property": "refractive index and optical absorption", "method": {"name": "r²SCAN+U+rVV10 by independent particles, moved to HSE06's gap, without excitons, local fields, phonons or spin–orbit coupling", "program": "dft", "known_error": "We have no test on magnets, and in our tests on 54 other crystals with direct gaps over 1.2 eV, it missed the refractive index measured below the gap by 3% on average."}, "notes": ["In a magnet one shift for all transitions is crude, and those within an ion's own shell, which colour many such crystals, are missing. Local fields would lower the index and the absorption most for light polarised perpendicular to its layers. In our tests on four layered semiconductors, that index less the one within the layers was 0.2 to 0.6 too high, so a large birefringence may be half the real one, and a small one many times too small or of the wrong sign. If p, d or f levels of I form a band edge, spin–orbit coupling mixes them, which can brighten a weak or forbidden transition, though not one that parity forbids, and can shrink the spread between polarisations.", "The onsets share the error of HSE06's gap. In our tests on 44 magnetic insulators of 3d metals, HSE06 missed the measured gap, mostly an edge of absorption, by 0.7 eV on average, and was usually too wide.", "The remaining notes are on the crystal's structure and ground state.", "In our tests on five chlorides and bromides, the gap in r²SCAN with a U was up to 1.5 eV too narrow.", "r²SCAN+U+rVV10 can choose the wrong magnetic order, or give one to a crystal that really has none."], "caution": "Some of these results are doubtful; see the notes after them.", "values": {"refractive_index_at_long_wavelengths": 2.19, "electronic_permittivity": 4.79, "refractive_index_at_589_nm": 2.35, "refractive_index_at_589_nm_by_polarisation": {"at 30° from c": 2.13, "at 43° from a": 2.42, "along b": 2.48}, "birefringence_at_long_wavelengths": 0.257, "birefringence_at_589_nm": 0.359, "abbe_number": 7.9, "onset_of_direct_absorption_at_1_per_μm_eV": 2.9, "onset_above_band_gap_eV": 0.14, "onset_of_direct_absorption_at_10_per_μm_eV": 3.24, "direct_absorption_at_589_nm_per_μm": 0, "efficiency_of_an_ideal_solar_cell_0.5_μm_thick_by_direct_absorption_percent": 5.8}, "structure": {"cell": {"a": 6.065, "b": 11.449, "c": 6.239, "beta": 102.55}, "sites": [["Cr", "4g", 0, 0.174, 0], ["I", "4i", 0.22, 0, 0.2552], ["Cl", "8j", 0.2311, 0.3154, 0.2209]], "relaxed_in": "r²SCAN+U+rVV10 (U = 1 eV on Cr)", "starting_structure": "a calculated one, made by putting other elements into a structure from the Materials Project or the Crystallography Open Database and relaxing it with the learned potential PET-OMat"}, "ground_state": {"method": "r²SCAN+U+rVV10", "program": "dft", "energy_above_hull_meV_per_atom": 9, "magnetic_order": "antiferromagnetic"}, "notes_on_the_results": {"notes": ["Every transition is moved up by 0.89 eV, which makes the least direct gap 2.80 eV, as in HSE06. The band gap in HSE06 is 2.76 eV, and without phonons nothing is absorbed between the two.", "The transition across r²SCAN+U+rVV10's least direct gap is forbidden or nearly so: its Kane energy 2|p|²/m is under 0.01 eV. No transition at that point up to 3.0 eV higher has a mean Kane energy of 1 eV.", "Some polarisation reaches 1 per μm at 2.87 eV, and at 2.95 eV all of them do, a spread of 0.08 eV. The first polarisation lies at 8° from a and the last perpendicular to the ab plane, 82° apart.", "Up to 10 eV, the mean ε₂, smoothed by 0.1 eV, has peaks of 5.7 at 3.5 eV, 5.0 at 4.9 eV and 3.2 at 6.8 eV.", "Sunlight (AM1.5G) offers 3.4 mA/cm² above the band gap of 2.76 eV, of which a film 500 nm thick on a mirror, with no reflection at its front, absorbs 2.6. With only the radiative loss of a perfect absorber with that gap, a film's efficiency would be 5.8%.", "Spin–orbit coupling, which is left out, narrows the band gap by an estimated 0.08 eV, and may move the onsets by as much. The Abbe number would be lower, with the edge so near to blue light."]}, "run_times": {"this_property": ["HSE06 single point with band energies (16 atoms, 24 k-points, bands at 5 k-points, spin-polarised): 41 s on 16 vCPUs (AMD EPYC).", "r²SCAN+U+rVV10 single point with independent-particle optics (16 atoms, 96 k-points, 187 bands, k·p interpolation between the k-points, spin-polarised): 95 s on 16 vCPUs (Intel Xeon).", "r²SCAN+U+rVV10 single point with independent-particle optics (16 atoms, 96 k-points, 1 k-point for the optics, 49 empty bands, spin-polarised): 45 s on 16 vCPUs (Intel Xeon).", "Together these used 48 vCPU-minutes."]}}